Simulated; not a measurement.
{"formula": "SbAsTeSe2", "space_group": "R3m", "property": "point defect", "of": {"defect": "F on Te's site"}, "method": {"name": "r²SCAN+rVV10 supercell at one k-point, searched from several starting structures in PBEsol, corrected for its size, and set against HSE06's band edges", "program": "VASP 6.6.1, with our DFT code for the band edges and the permittivity, and pydefect 0.10.1 for the correction"}, "notes": ["F₂ is taken as no richer than at 1000 K and 1 bar, and all else is at 0 K.", "The remaining notes are on the crystal's structure and ground state.", "The ground state's two gaps alone don't show whether spin–orbit coupling has inverted the bands.", "Without spin–orbit coupling, a narrow gap in r²SCAN+rVV10 of a compound of Sb, Te, Hg or Tl can be too wide as well as too narrow.", "With spin–orbit coupling a gap in r²SCAN+rVV10 is usually too narrow, unless the bands are inverted, so it needn't be nearer the real one than the gap without."], "caution": "Some of these results are doubtful; see the notes after them.", "values": {"host_band_gap_eV": 0.48, "stable_charges": [1, -1], "further_charges_may_be_stable": true, "transition_levels": [{"charges": "+1/-1", "above_valence_band_eV": 0.48, "below_conduction_band_eV": 0.01}], "formation_energy_with_fermi_level_at_valence_band_top_eV": {"+1": 0.96, "-1": 1.92}, "formation_energy_with_fermi_level_in_mid_gap_eV": 1.21, "growth_for_these_energies": {"favours_the_defect": "most", "chemical_potentials_from_elements_at_0_K_eV": {"F": -3.22, "Te": -0.01}, "in_equilibrium_with": ["the phases into which the crystal would decompose, in its place", "elemental As", "solid As₂Se₃ from the Materials Project", "solid As₂Te₃ from the Materials Project", "solid Sb₂Se₃ from the Materials Project", "solid SbF₃ from the Materials Project"]}}, "structure": {"cell": {"a": 3.994, "c": 29.117}, "sites": [["Sb", "3a", 0, 0, 0], ["As", "3a", 0, 0, 0.2115], ["Te", "3a", 0, 0, 0.8235], ["Se", "3a", 0, 0, 0.3875], ["Se", "3a", 0, 0, 0.6035]], "relaxed_in": "r²SCAN+rVV10", "starting_structure": "a calculated one, made by putting other elements into a structure from the Materials Project or the Crystallography Open Database and relaxing it with the learned potential PET-OMat"}, "ground_state": {"method": "r²SCAN+rVV10", "program": "our DFT code", "energy_above_hull_meV_per_atom": 6, "magnetic_order": "none"}, "notes_on_the_results": {"notes": ["Charges from +1 to −1 were calculated, in a supercell of 50 atoms whose images lie 10.6 Å apart. There, at one mean-value k-point, away from Γ, VASP relaxed twelve defect structures with PBEsol, and then, with r²SCAN+rVV10, the best at each charge that the defect held. A relaxation stops, often at its first step in the second functional, once it is predicted to gain under 4 meV more in the first or 8 meV in the second, and that gain is counted. One that runs out of steps may have up to 50 meV left. The size correction (after Kumagai and Oba) uses a static permittivity of 20 to over 200 by axis, from our DFT code's perturbation theory with r²SCAN. That functional gives this crystal a direct gap of only 0.30 eV, so the permittivity is a rough one, from a coarse k-mesh that avoids the points of high symmetry.", "Aligned by the mean electrostatic potential, HSE06's valence-band top lies 0.11 eV below r²SCAN+rVV10's, and its conduction-band bottom 0.10 eV above r²SCAN+rVV10's, whose gap is 0.27 eV with the supercell's settings. These values leave out spin–orbit coupling, which narrows the ground state's gap by 0.13 eV. Unless it is said below, a deep level stays put while those edges move, so its depth changes by that edge's shift.", "The level (+1/−1) takes more than one electron at once, but there the charge 0 lies 0.01 eV higher by a hydrogen-like estimate, so near that a negative U isn't shown.", "At a charge of +1, it has 1 As at 1.84 Å, where Te had 3 As at 2.80 Å (of which 2 As are now 3.19 to 3.22 Å away), and lies 0.9 Å off the site. At a charge of −1, it has 1 As at 1.83 Å, where Te had 3 As at 2.80 Å (of which 2 As are now 3.03 to 3.14 Å away), and lies 1.0 Å off the site.", "These energies put the crystal 6 meV per atom above its competing phases of other formulas, which is within the functional's error, so it is taken as level with them, which narrows the chemical potentials' range or fixes them.", "The level (+1/−1) lies so near the conduction-band bottom that the charge −1 may not be stable. Only the nearest neighbours are listed, so longer bonds may be left out."], "on_the_method": {"known_error": "Twenty donors' levels were 0.15 eV from measured ones on average, but the seven deeper than 0.1 eV were 0.4 off and the worst 1.4; formation energies were 0.5 eV off for Schottky and Frenkel pairs, nearly all in halides, and a like calculation of neutral oxygen vacancies was 0.8 eV off."}}, "run_times": {"this_property": ["Our DFT code, r²SCAN single point, 2 runs (5 atoms): 6 s (100 k-points) and 8 s (392 k-points) on 4 vCPUs (AMD EPYC).", "Our DFT code, r²SCAN single point with band energies, 3 runs (5 atoms, 200 k-points): from 6 s (bands at 3 k-points) to 18 s (bands at 104 k-points) on 4 vCPUs (AMD EPYC), summing to 32 s.", "Our DFT code, HSE06 single point with band energies (5 atoms, 121 k-points, bands at 6 k-points): 71 s on 16 vCPUs (Intel Xeon).", "Our DFT code, r²SCAN single point with band energies (5 atoms, 169 k-points, bands at 4 k-points): 5 s on 4 vCPUs (AMD EPYC 9R45).", "Our DFT code, r²SCAN DFPT permittivity and Born charges with their ground state (5 atoms, 100 k-points): 3.9 min on 4 vCPUs (AMD EPYC 9R45).", "Our DFT code, r²SCAN DFPT Γ-point phonons with their ground state (5 atoms, 100 k-points): 17 min on 4 vCPUs (Intel Xeon Platinum 8375C).", "pydefect, finite-size charge corrections, 11 runs: 2 to 4 s each on 4 vCPUs (AMD EPYC), summing to 35 s.", "Its runs, timed or not, include those on the perfect crystal, and any on an element, but not those behind its hull of competing phases."]}}